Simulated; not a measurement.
{"formula": "Sr3Si5", "space_group": "P-62m", "property": "electric field gradients and quadrupole couplings", "method": {"name": "r²SCAN", "program": "dft", "known_error": "In our tests on 74 crystals, 83 quadrupole couplings of various elements lay typically 10% from the measured ones, and within 25% four times in five, though small ones can be far off."}, "notes": ["The gradients are for atoms at rest. Vzz is the tensor's principal value of largest size. A coupling is the size of eQVzz/h, for the isotope's tabulated quadrupole moment Q (Stone, IAEA, INDC(NDS)-0833, 2021). A site's number counts its element's sites in the structure's order."], "caution": "Some of these results are doubtful; see the notes after them.", "values": {"sites": {"Sr": {"Vzz_1e21_V_per_m2": 3.08, "asymmetry": 0.24, "Vzz_axis": "at right angles to c", "isotope": "87Sr", "quadrupole_coupling_size_MHz": 22.7, "highest_NQR_line_MHz": 3.76}, "Si1": {"Vzz_1e21_V_per_m2": -0.6, "asymmetry": 0.0}, "Si2": {"Vzz_1e21_V_per_m2": 2.51, "asymmetry": 0.68}}}, "structure": {"cell": {"a": 7.193, "c": 4.545}, "sites": [["Sr", "3f", 0.3282, 0, 0], ["Si", "2d", "1/3", "2/3", 0.5], ["Si", "3g", 0.6595, 0, 0.5]], "relaxed_in": "r²SCAN", "starting_structure": "a guess, made by putting other elements into another crystal's structure, and relaxing or resizing it with learned potentials"}, "ground_state": {"method": "r²SCAN", "program": "dft", "energy_above_hull_meV_per_atom": 12, "magnetic_order": "none"}, "notes_on_the_results": {"notes": ["At Si1 and Si2, a coarser mesh of k-points may change the gradient by up to a quarter, or by 0.04 × 10²¹ V/m² where it is small.", "The remaining notes are on the crystal's structure and ground state.", "Learned potentials relaxed some other structures of this formula and put them higher, and DFT didn't calculate them, so one may still be lower."]}, "run_times": {"this_property": ["r²SCAN single point with electric field gradients (8 atoms, 2,592 k-points): 14 s on 16 vCPUs (AMD EPYC).", "r²SCAN single point with electric field gradients (8 atoms, 1,134 k-points): 17 s on 4 vCPUs (AMD EPYC).", "Together these used 4.9 vCPU-minutes."]}}